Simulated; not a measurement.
{"formula": "K3ZnMn2F9", "space_group": "P-3m1", "property": "electric field gradients and quadrupole couplings", "method": {"name": "r²SCAN+U (U = 1.7 eV on Mn)", "program": "dft", "known_error": "In our tests on 74 crystals, none a known magnet or with a U, 83 quadrupole couplings lay typically 10% from the measured ones, but small ones can be far off, and in four salts with nearly degenerate d orbitals Fe's Mössbauer splittings were mostly 1.6 to 3 times too large."}, "notes": ["The gradients are for atoms at rest. Vzz is the tensor's principal value of largest size. A coupling is the size of eQVzz/h, for the isotope's tabulated quadrupole moment Q (Stone, IAEA, INDC(NDS)-0833, 2021). A site's number counts its element's sites in the structure's order.", "The gradients are those of the magnetic state, whose order, uneven filling of the orbitals or slight distortion can give a site a gradient or an asymmetry that the structure's symmetry forbids. Where it makes a site's atoms differ, the largest is given. An NQR line leaves out the hyperfine field of that order, which would split it.", "The remaining notes are on the crystal's structure and ground state.", "In our tests on five chlorides and bromides, the gap in r²SCAN with a U was up to 1.5 eV too narrow. We have tested no fluoride, whose gap may be several eV too narrow.", "r²SCAN+U can choose the wrong magnetic order, or give one to a crystal that really has none."], "values": {"sites": {"K1": {"Vzz_1e21_V_per_m2": -0.163, "asymmetry": 0.0, "isotope": "39K", "quadrupole_coupling_size_MHz": 0.238, "highest_NQR_line_MHz": 0.119}, "K2": {"Vzz_1e21_V_per_m2": 0.092, "asymmetry": 0.0, "isotope": "39K", "quadrupole_coupling_size_MHz": 0.135, "highest_NQR_line_MHz": 0.067}, "Zn": {"Vzz_1e21_V_per_m2": 0.143, "asymmetry": 0.0, "isotope": "67Zn", "quadrupole_coupling_size_MHz": 0.423, "highest_NQR_line_MHz": 0.127}, "Mn": {"Vzz_1e21_V_per_m2": -0.087, "asymmetry": 0.0, "Vzz_axis": "along c", "isotope": "55Mn", "quadrupole_coupling_size_MHz": 0.693, "highest_NQR_line_MHz": 0.208}, "F1": {"Vzz_1e21_V_per_m2": 5.82, "asymmetry": 0.01}, "F2": {"Vzz_1e21_V_per_m2": 7.41, "asymmetry": 0.0}}}, "structure": {"cell": {"a": 5.86, "c": 7.18}, "sites": [["K", "1a", 0, 0, 0], ["K", "2d", "1/3", "2/3", 0.3339], ["Zn", "1b", 0, 0, 0.5], ["Mn", "2d", "1/3", "2/3", 0.8284], ["F", "3e", 0.5, 0, 0], ["F", "6i", 0.1632, 0.8368, 0.662]], "relaxed_in": "r²SCAN+U (U = 1.7 eV on Mn)", "starting_structure": "a calculated one from the Alexandria database"}, "ground_state": {"method": "r²SCAN+U", "program": "dft", "energy_above_hull_meV_per_atom": 2, "magnetic_order": "antiferromagnetic"}, "notes_on_the_results": {"notes": ["By Löwdin's projections, Mn's d orbitals hold 5.21 electrons, and dxy + dx²−y² − (dxz + dyz)/2 − dz² is 0.00, with z along the axis of Vzz. These counts move charge from anions to cations, so they compare only between sites with like neighbours, and to about 0.03 electron. A positive imbalance makes Vzz more positive, but uneven p orbitals, which aren't counted, often outweigh it."]}, "run_times": {"this_property": ["r²SCAN+U single point with electric field gradients (15 atoms, 243 k-points, spin-polarised): 19 s on 16 vCPUs (Intel Xeon).", "r²SCAN+U single point (15 atoms, 243 k-points, spin-polarised): 28 s on 16 vCPUs (Intel Xeon).", "Together these used 13 vCPU-minutes."]}}